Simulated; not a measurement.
{"material": "amorphous Al₀.₆Dy₀.₄O₁.₅ on GaN", "family": "amorphous insulators on GaN and silicon carbide", "design": {"channel": "GaN", "host": "Al", "guest": "Dy", "share": 0.4, "nitrogen": 0}, "what": "one periodic stack of amorphous Al₀.₆Dy₀.₄O₁.₅ and GaN(0001), with two interfaces", "formula": "Al29Dy19Ga120H18N120O81", "method": "Quenched from the melt with the learned potential PET-MAD, and partly relaxed in r²SCAN (our DFT code) with the channel's inner planes held. The barriers use this stack's line-up, HSE06 edges for the channel, and dielectric-dependent PBE0 edges for the vibrating glass. The channel is two mirrored halves, whose backs are capped with hydrogen and face each other across a gap.", "check_against_measurements": {"summary": "Barriers for holes were compared with 18 photoemission values from three groups, mostly of simple oxides on GaN. A change of insulator within one group's values was 0.63 eV off, against 1.03 eV for predicting no change, but among the metal oxides alone it was hardly better than predicting no change. Barriers for electrons failed the same check (1.6 eV off, no better than no change), and oxynitrides, the interface's own dipole and the other properties are unchecked.", "properties": {"barrier for holes": {"bar": "missed, with an error in a change of 0.63 eV, where 0.5 was allowed and predicting no change gives 1.03", "least_change_taken_as_resolved": "0.65 eV"}}, "failed": {"barrier for electrons": "an error in a change of 1.63 eV, against a bar of 0.50 and 1.60 for predicting no change"}}, "known_limit": "Against 12 measured cases on GaN and SiC, ten of this method's conduction edges were within about 0.8 eV, as often high as low. MgO's was about 3 eV too low, and that of an oxide of Al and Ti 1.5 eV too high. So a change in the barrier for electrons between insulators was no better than predicting none. Where our DFT code holds a lanthanide's 4f shell in the core, it uses pslibrary's PAW files with an added f projector. That projector was set by agreement with VASP, so a repeat in VASP isn't wholly independent.", "caveats": ["The learned potential treated Dy as Y. DFT has Dy with its 4f shell in the core, so the edges leave out any 4f levels.", "By our own rule, a cell is partly crystallised if its cations' strongest Bragg peak is over half a perfect crystal's. Glassy ones have 0.15 to 0.4 of it, and some lie between.", "The hybrid's gaps of these glasses can miss those of real films by about 2 eV either way. Silica's is 9.9 eV against a measured 8.9 (Afanas'ev and Stesmans, 2000), and MgO's barriers on GaN are 2.3 eV for holes and 0.1 for electrons, against a measured 1.2 and 2.8 (Supardan and colleagues, 2019)."], "against_photoemission": "This very pair wasn't compared. In the check's Al₂O₃ on GaN, the insulator's conduction edge over the channel's valence edge is 0.13 eV above the median of 3 series of measurements (whose values span 0.8 eV), and the barrier for holes is within 0.1 eV of the median of 2 series of measurements (whose values span 0.8 eV). In the check's Al₀.₆₄Ti₀.₃₆O₁.₆₈ on GaN, the insulator's conduction edge over the channel's valence edge is 1.55 eV above one group's measured value, and the barrier for holes is 0.66 eV above one group's measured value. This design may miss by another amount.", "quench_ps": 13.8, "partly_crystallised": false, "strongest_bragg_peak_of_the_cations": 0.196, "barriers_ev": {"electrons": 2.169, "holes": 1.203}, "r2scan_gap_at_one_k_point_ev": 1.951, "largest_force_left_ev_angstrom": 0.097, "structure_from_learned_potential": {"lattice_angstrom": [[9.567, 5.524, 0.0], [-9.567, 5.524, 0.0], [0.0, 0.0, 46.654]], "sites_fractional": [["Ga", 0.0032, 0.502, 0.6058], ["Ga", 0.1744, 0.8354, 0.6007], ["Ga", 0.0075, 0.0026, 0.6008], ["Ga", 0.1729, 0.3393, 0.6041], ["Ga", 0.3368, 0.664, 0.6036], ["Ga", 0.3382, 0.169, 0.6007], ["Ga", 0.4991, 0.4982, 0.6041], ["Ga", 0.6671, 0.8352, 0.5946], ["Ga", 0.5084, 0.0054, 0.5984], ["Ga", 0.6634, 0.3327, 0.6012], ["Ga", 0.8383, 0.6751, 0.6052], ["Ga", 0.8349, 0.171, 0.5989], ["N", 0.1695, 0.6649, 0.5895], ["N", 0.3391, 0.0034, 0.5866], ["N", 0.1709, 0.1721, 0.5881], ["N", 0.3377, 0.5019, 0.5883], ["N", 0.4987, 0.8305, 0.5863], ["N", 0.5, 0.3367, 0.587], ["N", 0.6678, 0.6666, 0.5894], ["N", 0.8377, 0.0008, 0.5875], ["N", 0.6712, 0.1734, 0.5855], ["N", 0.8367, 0.5047, 0.5906], ["N", 0.0039, 0.8332, 0.5879], ["N", 0.0055, 0.3395, 0.5887], ["Ga", 0.1668, 0.6655, 0.5468], ["Ga", 0.3335, 0.0006, 0.5452], ["Ga", 0.1679, 0.1688, 0.5461], ["Ga", 0.3339, 0.5001, 0.5466], ["Ga", 0.4978, 0.8319, 0.5446], ["Ga", 0.4998, 0.3338, 0.5457], ["Ga", 0.6667, 0.6639, 0.546], ["Ga", 0.8356, 0.0015, 0.5448], ["Ga", 0.6671, 0.1682, 0.5447], ["Ga", 0.8348, 0.5007, 0.5474], ["Ga", 0.0, 0.8324, 0.5461], ["Ga", 0.0023, 0.3361, 0.5466], ["N", 0.0, 0.5, 0.532], ["N", 0.1667, 0.8333, 0.532], ["N", 0.0, 0.0, 0.532], ["N", 0.1667, 0.3333, 0.532], ["N", 0.3333, 0.6667, 0.532], ["N", 0.3333, 0.1667, 0.532], ["N", 0.5, 0.5, 0.532], ["N", 0.6667, 0.8333, 0.532], ["N", 0.5, 0.0, 0.532], ["N", 0.6667, 0.3333, 0.532], ["N", 0.8333, 0.6667, 0.532], ["N", 0.8333, 0.1667, 0.532], ["Ga", 0.0, 0.5, 0.4901], ["Ga", 0.1667, 0.8333, 0.4901], ["Ga", 0.0, 0.0, 0.4901], ["Ga", 0.1667, 0.3333, 0.4901], ["Ga", 0.3333, 0.6667, 0.4901], ["Ga", 0.3333, 0.1667, 0.4901], ["Ga", 0.5, 0.5, 0.4901], ["Ga", 0.6667, 0.8333, 0.4901], ["Ga", 0.5, 0.0, 0.4901], ["Ga", 0.6667, 0.3333, 0.4901], ["Ga", 0.8333, 0.6667, 0.4901], ["Ga", 0.8333, 0.1667, 0.4901], ["N", 0.1667, 0.6667, 0.4763], ["N", 0.3333, 1.0, 0.4763], ["N", 0.1667, 0.1667, 0.4763], ["N", 0.3333, 0.5, 0.4763], ["N", 0.5, 0.8333, 0.4763], ["N", 0.5, 0.3333, 0.4763], ["N", 0.6667, 0.6667, 0.4763], ["N", 0.8333, 1.0, 0.4763], ["N", 0.6667, 0.1667, 0.4763], ["N", 0.8333, 0.5, 0.4763], ["N", 0.0, 0.8333, 0.4763], ["N", 1.0, 0.3333, 0.4763], ["Ga", 0.1667, 0.6667, 0.4344], ["Ga", 0.3333, 1.0, 0.4344], ["Ga", 0.1667, 0.1667, 0.4344], ["Ga", 0.3333, 0.5, 0.4344], ["Ga", 0.5, 0.8333, 0.4344], ["Ga", 0.5, 0.3333, 0.4344], ["Ga", 0.6667, 0.6667, 0.4344], ["Ga", 0.8333, 1.0, 0.4344], ["Ga", 0.6667, 0.1667, 0.4344], ["Ga", 0.8333, 0.5, 0.4344], ["Ga", 0.0, 0.8333, 0.4344], ["Ga", 1.0, 0.3333, 0.4344], ["N", 0.0, 0.5, 0.4207], ["N", 0.1667, 0.8333, 0.4207], ["N", 0.0, 0.0, 0.4207], ["N", 0.1667, 0.3333, 0.4207], ["N", 0.3333, 0.6667, 0.4207], ["N", 0.3333, 0.1667, 0.4207], ["N", 0.5, 0.5, 0.4207], ["N", 0.6667, 0.8333, 0.4207], ["N", 0.5, 0.0, 0.4207], ["N", 0.6667, 0.3333, 0.4207], ["N", 0.8333, 0.6667, 0.4207], ["N", 0.8333, 0.1667, 0.4207], ["Ga", 0.0, 0.5, 0.3787], ["Ga", 0.1667, 0.8333, 0.3787], ["Ga", 0.0, 0.0, 0.3787], ["Ga", 0.1667, 0.3333, 0.3787], ["Ga", 0.3333, 0.6667, 0.3787], ["Ga", 0.3333, 0.1667, 0.3787], ["Ga", 0.5, 0.5, 0.3787], ["Ga", 0.6667, 0.8333, 0.3787], ["Ga", 0.5, 0.0, 0.3787], ["Ga", 0.6667, 0.3333, 0.3787], ["Ga", 0.8333, 0.6667, 0.3787], ["Ga", 0.8333, 0.1667, 0.3787], ["N", 0.1667, 0.6667, 0.365], ["N", 0.3333, 1.0, 0.365], ["N", 0.1667, 0.1667, 0.365], ["N", 0.3333, 0.5, 0.365], ["N", 0.5, 0.8333, 0.365], ["N", 0.5, 0.3333, 0.365], ["N", 0.6667, 0.6667, 0.365], ["N", 0.8333, 1.0, 0.365], ["N", 0.6667, 0.1667, 0.365], ["N", 0.8333, 0.5, 0.365], ["N", 0.0, 0.8333, 0.365], ["N", 1.0, 0.3333, 0.365], ["H", 0.3333, 1.0, 0.3431], ["H", 0.1667, 0.1667, 0.3431], ["H", 0.3333, 0.5, 0.3431], ["H", 0.5, 0.8333, 0.3431], ["H", 0.6667, 0.6667, 0.3431], ["H", 0.6667, 0.1667, 0.3431], ["H", 0.8333, 0.5, 0.3431], ["H", 0.0, 0.8333, 0.3431], ["H", 1.0, 0.3333, 0.3431], ["Ga", 0.9966, 0.5008, 0.9971], ["Ga", 0.1712, 0.8346, 0.9989], ["Ga", 0.0026, 0.0083, 0.999], ["Ga", 0.169, 0.3367, 0.003], ["Ga", 0.3294, 0.6684, 0.001], ["Ga", 0.3408, 0.1692, 0.9991], ["Ga", 0.5033, 0.5072, 0.0026], ["Ga", 0.6655, 0.8418, 0.0008], ["Ga", 0.5028, 0.0034, 0.0042], ["Ga", 0.6717, 0.3423, 1.0], ["Ga", 0.8315, 0.673, 0.0013], ["Ga", 0.8305, 0.1713, 0.9999], ["N", 0.1627, 0.6666, 0.0133], ["N", 0.3324, 0.0005, 0.0144], ["N", 0.1727, 0.1696, 0.0135], ["N", 0.3337, 0.5043, 0.0147], ["N", 0.4963, 0.832, 0.0148], ["N", 0.501, 0.3382, 0.0137], ["N", 0.6675, 0.6755, 0.015], ["N", 0.8355, 0.0049, 0.0135], ["N", 0.6699, 0.1743, 0.0153], ["N", 0.8354, 0.5078, 0.0138], ["N", 0.0048, 0.8407, 0.0118], ["N", 0.0003, 0.3373, 0.0135], ["Ga", 0.1653, 0.6662, 0.0553], ["Ga", 0.3323, 0.9998, 0.056], ["Ga", 0.1678, 0.1665, 0.0556], ["Ga", 0.3335, 0.5008, 0.0564], ["Ga", 0.4994, 0.8324, 0.0564], ["Ga", 0.5002, 0.3332, 0.0556], ["Ga", 0.6673, 0.6682, 0.0564], ["Ga", 0.834, 0.0009, 0.0555], ["Ga", 0.6682, 0.1686, 0.0564], ["Ga", 0.8339, 0.5006, 0.0554], ["Ga", 0.0013, 0.8347, 0.0549], ["Ga", 0.9993, 0.3344, 0.0554], ["N", 0.0, 0.5, 0.0694], ["N", 0.1667, 0.8333, 0.0694], ["N", 0.0, 0.0, 0.0694], ["N", 0.1667, 0.3333, 0.0694], ["N", 0.3333, 0.6667, 0.0694], ["N", 0.3333, 0.1667, 0.0694], ["N", 0.5, 0.5, 0.0694], ["N", 0.6667, 0.8333, 0.0694], ["N", 0.5, 0.0, 0.0694], ["N", 0.6667, 0.3333, 0.0694], ["N", 0.8333, 0.6667, 0.0694], ["N", 0.8333, 0.1667, 0.0694], ["Ga", 0.0, 0.5, 0.1113], ["Ga", 0.1667, 0.8333, 0.1113], ["Ga", 0.0, 0.0, 0.1113], ["Ga", 0.1667, 0.3333, 0.1113], ["Ga", 0.3333, 0.6667, 0.1113], ["Ga", 0.3333, 0.1667, 0.1113], ["Ga", 0.5, 0.5, 0.1113], ["Ga", 0.6667, 0.8333, 0.1113], ["Ga", 0.5, 0.0, 0.1113], ["Ga", 0.6667, 0.3333, 0.1113], ["Ga", 0.8333, 0.6667, 0.1113], ["Ga", 0.8333, 0.1667, 0.1113], ["N", 0.1667, 0.6667, 0.1251], ["N", 0.3333, 1.0, 0.1251], ["N", 0.1667, 0.1667, 0.1251], ["N", 0.3333, 0.5, 0.1251], ["N", 0.5, 0.8333, 0.1251], ["N", 0.5, 0.3333, 0.1251], ["N", 0.6667, 0.6667, 0.1251], ["N", 0.8333, 1.0, 0.1251], ["N", 0.6667, 0.1667, 0.1251], ["N", 0.8333, 0.5, 0.1251], ["N", 0.0, 0.8333, 0.1251], ["N", 1.0, 0.3333, 0.1251], ["Ga", 0.1667, 0.6667, 0.167], ["Ga", 0.3333, 1.0, 0.167], ["Ga", 0.1667, 0.1667, 0.167], ["Ga", 0.3333, 0.5, 0.167], ["Ga", 0.5, 0.8333, 0.167], ["Ga", 0.5, 0.3333, 0.167], ["Ga", 0.6667, 0.6667, 0.167], ["Ga", 0.8333, 1.0, 0.167], ["Ga", 0.6667, 0.1667, 0.167], ["Ga", 0.8333, 0.5, 0.167], ["Ga", 0.0, 0.8333, 0.167], ["Ga", 1.0, 0.3333, 0.167], ["N", 0.0, 0.5, 0.1807], ["N", 0.1667, 0.8333, 0.1807], ["N", 0.0, 0.0, 0.1807], ["N", 0.1667, 0.3333, 0.1807], ["N", 0.3333, 0.6667, 0.1807], ["N", 0.3333, 0.1667, 0.1807], ["N", 0.5, 0.5, 0.1807], ["N", 0.6667, 0.8333, 0.1807], ["N", 0.5, 0.0, 0.1807], ["N", 0.6667, 0.3333, 0.1807], ["N", 0.8333, 0.6667, 0.1807], ["N", 0.8333, 0.1667, 0.1807], ["Ga", 0.0, 0.5, 0.2227], ["Ga", 0.1667, 0.8333, 0.2227], ["Ga", 0.0, 0.0, 0.2227], ["Ga", 0.1667, 0.3333, 0.2227], ["Ga", 0.3333, 0.6667, 0.2227], ["Ga", 0.3333, 0.1667, 0.2227], ["Ga", 0.5, 0.5, 0.2227], ["Ga", 0.6667, 0.8333, 0.2227], ["Ga", 0.5, 0.0, 0.2227], ["Ga", 0.6667, 0.3333, 0.2227], ["Ga", 0.8333, 0.6667, 0.2227], ["Ga", 0.8333, 0.1667, 0.2227], ["N", 0.1667, 0.6667, 0.2364], ["N", 0.3333, 1.0, 0.2364], ["N", 0.1667, 0.1667, 0.2364], ["N", 0.3333, 0.5, 0.2364], ["N", 0.5, 0.8333, 0.2364], ["N", 0.5, 0.3333, 0.2364], ["N", 0.6667, 0.6667, 0.2364], ["N", 0.8333, 1.0, 0.2364], ["N", 0.6667, 0.1667, 0.2364], ["N", 0.8333, 0.5, 0.2364], ["N", 0.0, 0.8333, 0.2364], ["N", 1.0, 0.3333, 0.2364], ["H", 0.3333, 1.0, 0.2583], ["H", 0.1667, 0.1667, 0.2583], ["H", 0.3333, 0.5, 0.2583], ["H", 0.5, 0.8333, 0.2583], ["H", 0.6667, 0.6667, 0.2583], ["H", 0.6667, 0.1667, 0.2583], ["H", 0.8333, 0.5, 0.2583], ["H", 0.0, 0.8333, 0.2583], ["H", 1.0, 0.3333, 0.2583], ["O", 0.7217, 0.9382, 0.6724], ["O", 0.7419, 0.9286, 0.8438], ["O", 0.1061, 0.4444, 0.6958], ["O", 0.3616, 0.4872, 0.9138], ["Al", 0.2671, 0.748, 0.9358], ["O", 0.9927, 0.5049, 0.647], ["O", 0.8324, 0.7196, 0.8568], ["O", 0.6838, 0.9928, 0.7297], ["O", 0.8296, 0.6908, 0.6448], ["O", 0.0031, 0.8441, 0.9065], ["O", 0.6947, 0.9539, 0.9052], ["Dy", 0.4875, 0.3815, 0.8214], ["Al", 0.3664, 0.9295, 0.8395], ["O", 0.4374, 0.8466, 0.9208], ["Al", 0.0949, 0.4103, 0.7339], ["O", 0.132, 0.9387, 0.6885], ["Al", 0.5365, 0.1704, 0.9493], ["Dy", 0.5013, 0.3768, 0.7293], ["O", 0.5348, 0.2973, 0.7845], ["Al", 0.6591, 0.6961, 0.9483], ["O", 0.7489, 0.7826, 0.7148], ["Al", 0.4721, 0.3158, 0.6597], ["O", 0.2324, 0.5423, 0.8061], ["O", 0.6541, 0.7641, 0.7693], ["Al", 0.6126, 0.9708, 0.9379], ["O", 0.2244, 0.942, 0.8547], ["O", 0.5067, 0.9768, 0.8635], ["O", 0.8422, 0.2998, 0.8057], ["O", 0.8363, 0.5141, 0.894], ["O", 0.2948, 0.1735, 0.7386], ["O", 0.1346, 0.7676, 0.7937], ["O", 0.0272, 0.1827, 0.7871], ["O", 0.0362, 0.9999, 0.6396], ["O", 0.4947, 0.6008, 0.8186], ["O", 0.8056, 0.6906, 0.9624], ["O", 0.1412, 0.6884, 0.9085], ["O", 0.026, 0.1041, 0.6935], ["Al", 0.5271, 0.8693, 0.8874], ["Dy", 0.9376, 0.6413, 0.9336], ["Dy", 0.1711, 0.0066, 0.9338], ["O", 0.989, 0.8068, 0.7399], ["Dy", 0.7878, 0.4961, 0.6663], ["O", 0.8181, 0.2685, 0.8626], ["O", 0.731, 0.0454, 0.7862], ["Al", 0.6278, 0.9076, 0.7628], ["O", 0.2595, 0.1458, 0.8989], ["O", 0.8811, 0.7822, 0.787], ["O", 0.9264, 0.3319, 0.7514], ["Al", 0.5099, 0.5848, 0.8914], ["Dy", 0.727, 0.7678, 0.8159], ["O", 0.3313, 0.2991, 0.6871], ["O", 0.5004, 0.5513, 0.9638], ["O", 0.5533, 0.4833, 0.8698], ["O", 0.4309, 0.5189, 0.7276], ["Dy", 0.4017, 0.5857, 0.7692], ["Al", 0.1852, 0.1946, 0.767], ["Al", 0.7946, 0.7297, 0.7491], ["Al", 0.1071, 0.8032, 0.7133], ["Al", 0.3318, 0.5031, 0.9495], ["Al", 0.2046, 0.0858, 0.8628], ["Al", 0.6827, 0.08, 0.6612], ["O", 0.9766, 0.5047, 0.9586], ["O", 0.6633, 0.6857, 0.9115], ["O", 0.445, 0.8159, 0.7617], ["Al", 0.3236, 0.7536, 0.7303], ["O", 0.7914, 0.2243, 0.6885], ["O", 0.3385, 0.1562, 0.6416], ["O", 0.8471, 0.1708, 0.9606], ["Al", 0.6609, 0.1318, 0.7143], ["O", 0.1775, 0.3617, 0.6431], ["O", 0.1725, 0.0345, 0.7823], ["O", 0.3544, 0.6669, 0.6431], ["O", 0.6203, 0.1387, 0.9205], ["Al", 0.8566, 0.4, 0.8369], ["Al", 0.075, 0.5758, 0.6807], ["Al", 0.3605, 0.6191, 0.8401], ["O", 0.9606, 0.6242, 0.6973], ["O", 0.293, 0.7447, 0.8388], ["Al", 0.7319, 0.5397, 0.8674], ["O", 0.3682, 0.1462, 0.9599], ["Dy", 0.3874, 0.0581, 0.7677], ["O", 0.4546, 0.7552, 0.7027], ["O", 0.3017, 0.6407, 0.9604], ["O", 0.5474, 0.9943, 0.6353], ["O", 0.4825, 0.4716, 0.6436], ["Dy", 0.897, 0.8828, 0.6772], ["O", 0.6053, 0.2022, 0.7413], ["O", 0.6533, 0.8472, 0.9606], ["O", 0.8282, 0.1645, 0.6373], ["O", 0.5382, 0.0378, 0.6878], ["O", 0.7193, 0.4399, 0.8358], ["O", 0.0437, 0.0863, 0.8653], ["Dy", 0.9908, 0.2486, 0.6688], ["Dy", 0.8266, 0.2963, 0.9093], ["Dy", 0.6817, 0.083, 0.8319], ["O", 0.0319, 0.058, 0.9591], ["Dy", 0.1591, 0.3169, 0.8207], ["O", 0.7151, 0.5429, 0.7506], ["Al", 0.1917, 0.1873, 0.7097], ["O", 0.2611, 0.8754, 0.7376], ["O", 0.0083, 0.2551, 0.9137], ["Al", 0.0117, 0.2047, 0.9488], ["Dy", 0.7455, 0.3815, 0.7682], ["O", 0.5296, 0.0183, 0.9659], ["O", 0.2143, 0.7277, 0.6959], ["O", 0.4651, 0.0309, 0.811], ["O", 0.2107, 0.865, 0.6396], ["Al", 0.1866, 0.0005, 0.6533], ["Al", 0.64, 0.8526, 0.7047], ["Dy", 0.848, 0.9047, 0.8828], ["Dy", 0.3527, 0.5121, 0.6756], ["O", 0.2432, 0.4605, 0.858], ["Al", 0.8871, 0.2057, 0.7785], ["O", 0.1821, 0.8261, 0.958], ["O", 0.6621, 0.3339, 0.9613], ["Dy", 0.1961, 0.3059, 0.8897], ["O", 0.3102, 0.3484, 0.7878], ["O", 0.4781, 0.7044, 0.8717], ["O", 0.5953, 0.3872, 0.6893], ["O", 0.6274, 0.324, 0.6395], ["O", 0.2185, 0.5797, 0.7456], ["O", 0.1443, 0.2797, 0.7369], ["Al", 0.1561, 0.6474, 0.8123], ["O", 0.294, 0.2418, 0.8432], ["Al", 0.057, 0.852, 0.7763], ["Dy", 0.3828, 0.8551, 0.6649], ["Dy", 0.059, 0.7307, 0.8699], ["O", 0.0139, 0.5594, 0.8374], ["O", 0.1811, 0.3455, 0.9621]]}, "structure_after_r2scan": {"lattice_angstrom": [[9.567, 5.524, 0.0], [-9.567, 5.524, 0.0], [0.0, 0.0, 46.654]], "sites_fractional": [["Ga", 0.9989, 0.4971, 0.6054], ["Ga", 0.1712, 0.8307, 0.6002], ["Ga", 0.0038, 0.9981, 0.6013], ["Ga", 0.1687, 0.3347, 0.6039], ["Ga", 0.3338, 0.6597, 0.6032], ["Ga", 0.3345, 0.1638, 0.6007], ["Ga", 0.4948, 0.4931, 0.604], ["Ga", 0.6638, 0.8319, 0.5955], ["Ga", 0.505, 0.0006, 0.5987], ["Ga", 0.6598, 0.3283, 0.6008], ["Ga", 0.8347, 0.6706, 0.6047], ["Ga", 0.8318, 0.1661, 0.599], ["N", 0.1661, 0.6601, 0.5891], ["N", 0.3368, 0.9997, 0.5864], ["N", 0.1676, 0.1674, 0.5881], ["N", 0.3342, 0.4972, 0.588], ["N", 0.4958, 0.8266, 0.5862], ["N", 0.4959, 0.3321, 0.5868], ["N", 0.664, 0.6627, 0.5893], ["N", 0.8351, 0.9964, 0.5874], ["N", 0.6681, 0.1687, 0.5857], ["N", 0.8331, 0.5007, 0.5902], ["N", 0.0012, 0.8298, 0.5878], ["N", 0.0016, 0.3349, 0.5885], ["Ga", 0.1662, 0.6647, 0.5468], ["Ga", 0.3336, 0.0005, 0.5453], ["Ga", 0.1673, 0.168, 0.5463], ["Ga", 0.3335, 0.4994, 0.5466], ["Ga", 0.4977, 0.8317, 0.5448], ["Ga", 0.4991, 0.3333, 0.5457], ["Ga", 0.6661, 0.6637, 0.5462], ["Ga", 0.8349, 0.0005, 0.5451], ["Ga", 0.6668, 0.1677, 0.5449], ["Ga", 0.8343, 0.5004, 0.5474], ["Ga", 0.9997, 0.8322, 0.5462], ["Ga", 0.0017, 0.3354, 0.5466], ["N", 0.0, 0.5, 0.532], ["N", 0.1667, 0.8333, 0.532], ["N", 0.0, 0.0, 0.532], ["N", 0.1667, 0.3333, 0.532], ["N", 0.3333, 0.6667, 0.532], ["N", 0.3333, 0.1667, 0.532], ["N", 0.5, 0.5, 0.532], ["N", 0.6667, 0.8333, 0.532], ["N", 0.5, 0.0, 0.532], ["N", 0.6667, 0.3333, 0.532], ["N", 0.8333, 0.6667, 0.532], ["N", 0.8333, 0.1667, 0.532], ["Ga", 0.0, 0.5, 0.4901], ["Ga", 0.1667, 0.8333, 0.4901], ["Ga", 0.0, 0.0, 0.4901], ["Ga", 0.1667, 0.3333, 0.4901], ["Ga", 0.3333, 0.6667, 0.4901], ["Ga", 0.3333, 0.1667, 0.4901], ["Ga", 0.5, 0.5, 0.4901], ["Ga", 0.6667, 0.8333, 0.4901], ["Ga", 0.5, 0.0, 0.4901], ["Ga", 0.6667, 0.3333, 0.4901], ["Ga", 0.8333, 0.6667, 0.4901], ["Ga", 0.8333, 0.1667, 0.4901], ["N", 0.1667, 0.6667, 0.4763], ["N", 0.3333, 1.0, 0.4763], ["N", 0.1667, 0.1667, 0.4763], ["N", 0.3333, 0.5, 0.4763], ["N", 0.5, 0.8333, 0.4763], ["N", 0.5, 0.3333, 0.4763], ["N", 0.6667, 0.6667, 0.4763], ["N", 0.8333, 1.0, 0.4763], ["N", 0.6667, 0.1667, 0.4763], ["N", 0.8333, 0.5, 0.4763], ["N", 0.0, 0.8333, 0.4763], ["N", 1.0, 0.3333, 0.4763], ["Ga", 0.1667, 0.6667, 0.4344], ["Ga", 0.3333, 1.0, 0.4344], ["Ga", 0.1667, 0.1667, 0.4344], ["Ga", 0.3333, 0.5, 0.4344], ["Ga", 0.5, 0.8333, 0.4344], ["Ga", 0.5, 0.3333, 0.4344], ["Ga", 0.6667, 0.6667, 0.4344], ["Ga", 0.8333, 1.0, 0.4344], ["Ga", 0.6667, 0.1667, 0.4344], ["Ga", 0.8333, 0.5, 0.4344], ["Ga", 0.0, 0.8333, 0.4344], ["Ga", 1.0, 0.3333, 0.4344], ["N", 0.0, 0.5, 0.4207], ["N", 0.1667, 0.8333, 0.4207], ["N", 0.0, 0.0, 0.4207], ["N", 0.1667, 0.3333, 0.4207], ["N", 0.3333, 0.6667, 0.4207], ["N", 0.3333, 0.1667, 0.4207], ["N", 0.5, 0.5, 0.4207], ["N", 0.6667, 0.8333, 0.4207], ["N", 0.5, 0.0, 0.4207], ["N", 0.6667, 0.3333, 0.4207], ["N", 0.8333, 0.6667, 0.4207], ["N", 0.8333, 0.1667, 0.4207], ["Ga", 0.0, 0.5, 0.3787], ["Ga", 0.1667, 0.8333, 0.3787], ["Ga", 0.0, 0.0, 0.3787], ["Ga", 0.1667, 0.3333, 0.3787], ["Ga", 0.3333, 0.6667, 0.3787], ["Ga", 0.3333, 0.1667, 0.3787], ["Ga", 0.5, 0.5, 0.3787], ["Ga", 0.6667, 0.8333, 0.3787], ["Ga", 0.5, 0.0, 0.3787], ["Ga", 0.6667, 0.3333, 0.3787], ["Ga", 0.8333, 0.6667, 0.3787], ["Ga", 0.8333, 0.1667, 0.3787], ["N", 0.1667, 0.6667, 0.365], ["N", 0.3333, 1.0, 0.365], ["N", 0.1667, 0.1667, 0.365], ["N", 0.3333, 0.5, 0.365], ["N", 0.5, 0.8333, 0.365], ["N", 0.5, 0.3333, 0.365], ["N", 0.6667, 0.6667, 0.365], ["N", 0.8333, 1.0, 0.365], ["N", 0.6667, 0.1667, 0.365], ["N", 0.8333, 0.5, 0.365], ["N", 0.0, 0.8333, 0.365], ["N", 1.0, 0.3333, 0.365], ["H", 0.3333, 1.0, 0.3431], ["H", 0.1667, 0.1667, 0.3431], ["H", 0.3333, 0.5, 0.3431], ["H", 0.5, 0.8333, 0.3431], ["H", 0.6667, 0.6667, 0.3431], ["H", 0.6667, 0.1667, 0.3431], ["H", 0.8333, 0.5, 0.3431], ["H", 0.0, 0.8333, 0.3431], ["H", 1.0, 0.3333, 0.3431], ["Ga", 0.9964, 0.4993, 0.9972], ["Ga", 0.1709, 0.8315, 0.9985], ["Ga", 0.0012, 0.0055, 0.9987], ["Ga", 0.1671, 0.3337, 0.0024], ["Ga", 0.3284, 0.6652, 0.0006], ["Ga", 0.3393, 0.1664, 0.9983], ["Ga", 0.5024, 0.5045, 0.0023], ["Ga", 0.6643, 0.8395, 0.0002], ["Ga", 0.5013, 0.0006, 0.0036], ["Ga", 0.6704, 0.3395, 0.999], ["Ga", 0.8307, 0.6706, 0.0006], ["Ga", 0.8299, 0.1695, 0.9993], ["N", 0.1632, 0.6648, 0.0134], ["N", 0.3317, 0.9986, 0.0141], ["N", 0.1716, 0.1672, 0.0132], ["N", 0.3327, 0.5015, 0.0144], ["N", 0.4956, 0.8298, 0.0145], ["N", 0.5, 0.3357, 0.0133], ["N", 0.6668, 0.6736, 0.0146], ["N", 0.8342, 0.0027, 0.0132], ["N", 0.6688, 0.1718, 0.0148], ["N", 0.8337, 0.5052, 0.0135], ["N", 0.0041, 0.8382, 0.0115], ["N", 0.9996, 0.3351, 0.0134], ["Ga", 0.1654, 0.6661, 0.0552], ["Ga", 0.3322, 0.9996, 0.0557], ["Ga", 0.1679, 0.1663, 0.0553], ["Ga", 0.3332, 0.5005, 0.0562], ["Ga", 0.4994, 0.8322, 0.0561], ["Ga", 0.5, 0.3328, 0.0553], ["Ga", 0.6671, 0.668, 0.0561], ["Ga", 0.8337, 0.0006, 0.0553], ["Ga", 0.6681, 0.1684, 0.056], ["Ga", 0.8334, 0.5003, 0.0552], ["Ga", 0.0011, 0.8343, 0.0547], ["Ga", 0.9992, 0.334, 0.0553], ["N", 0.0, 0.5, 0.0694], ["N", 0.1667, 0.8333, 0.0694], ["N", 0.0, 0.0, 0.0694], ["N", 0.1667, 0.3333, 0.0694], ["N", 0.3333, 0.6667, 0.0694], ["N", 0.3333, 0.1667, 0.0694], ["N", 0.5, 0.5, 0.0694], ["N", 0.6667, 0.8333, 0.0694], ["N", 0.5, 0.0, 0.0694], ["N", 0.6667, 0.3333, 0.0694], ["N", 0.8333, 0.6667, 0.0694], ["N", 0.8333, 0.1667, 0.0694], ["Ga", 0.0, 0.5, 0.1113], ["Ga", 0.1667, 0.8333, 0.1113], ["Ga", 0.0, 0.0, 0.1113], ["Ga", 0.1667, 0.3333, 0.1113], ["Ga", 0.3333, 0.6667, 0.1113], ["Ga", 0.3333, 0.1667, 0.1113], ["Ga", 0.5, 0.5, 0.1113], ["Ga", 0.6667, 0.8333, 0.1113], ["Ga", 0.5, 0.0, 0.1113], ["Ga", 0.6667, 0.3333, 0.1113], ["Ga", 0.8333, 0.6667, 0.1113], ["Ga", 0.8333, 0.1667, 0.1113], ["N", 0.1667, 0.6667, 0.1251], ["N", 0.3333, 1.0, 0.1251], ["N", 0.1667, 0.1667, 0.1251], ["N", 0.3333, 0.5, 0.1251], ["N", 0.5, 0.8333, 0.1251], ["N", 0.5, 0.3333, 0.1251], ["N", 0.6667, 0.6667, 0.1251], ["N", 0.8333, 1.0, 0.1251], ["N", 0.6667, 0.1667, 0.1251], ["N", 0.8333, 0.5, 0.1251], ["N", 0.0, 0.8333, 0.1251], ["N", 1.0, 0.3333, 0.1251], ["Ga", 0.1667, 0.6667, 0.167], ["Ga", 0.3333, 1.0, 0.167], ["Ga", 0.1667, 0.1667, 0.167], ["Ga", 0.3333, 0.5, 0.167], ["Ga", 0.5, 0.8333, 0.167], ["Ga", 0.5, 0.3333, 0.167], ["Ga", 0.6667, 0.6667, 0.167], ["Ga", 0.8333, 1.0, 0.167], ["Ga", 0.6667, 0.1667, 0.167], ["Ga", 0.8333, 0.5, 0.167], ["Ga", 0.0, 0.8333, 0.167], ["Ga", 1.0, 0.3333, 0.167], ["N", 0.0, 0.5, 0.1807], ["N", 0.1667, 0.8333, 0.1807], ["N", 0.0, 0.0, 0.1807], ["N", 0.1667, 0.3333, 0.1807], ["N", 0.3333, 0.6667, 0.1807], ["N", 0.3333, 0.1667, 0.1807], ["N", 0.5, 0.5, 0.1807], ["N", 0.6667, 0.8333, 0.1807], ["N", 0.5, 0.0, 0.1807], ["N", 0.6667, 0.3333, 0.1807], ["N", 0.8333, 0.6667, 0.1807], ["N", 0.8333, 0.1667, 0.1807], ["Ga", 0.0, 0.5, 0.2227], ["Ga", 0.1667, 0.8333, 0.2227], ["Ga", 0.0, 0.0, 0.2227], ["Ga", 0.1667, 0.3333, 0.2227], ["Ga", 0.3333, 0.6667, 0.2227], ["Ga", 0.3333, 0.1667, 0.2227], ["Ga", 0.5, 0.5, 0.2227], ["Ga", 0.6667, 0.8333, 0.2227], ["Ga", 0.5, 0.0, 0.2227], ["Ga", 0.6667, 0.3333, 0.2227], ["Ga", 0.8333, 0.6667, 0.2227], ["Ga", 0.8333, 0.1667, 0.2227], ["N", 0.1667, 0.6667, 0.2364], ["N", 0.3333, 1.0, 0.2364], ["N", 0.1667, 0.1667, 0.2364], ["N", 0.3333, 0.5, 0.2364], ["N", 0.5, 0.8333, 0.2364], ["N", 0.5, 0.3333, 0.2364], ["N", 0.6667, 0.6667, 0.2364], ["N", 0.8333, 1.0, 0.2364], ["N", 0.6667, 0.1667, 0.2364], ["N", 0.8333, 0.5, 0.2364], ["N", 0.0, 0.8333, 0.2364], ["N", 1.0, 0.3333, 0.2364], ["H", 0.3333, 1.0, 0.2583], ["H", 0.1667, 0.1667, 0.2583], ["H", 0.3333, 0.5, 0.2583], ["H", 0.5, 0.8333, 0.2583], ["H", 0.6667, 0.6667, 0.2583], ["H", 0.6667, 0.1667, 0.2583], ["H", 0.8333, 0.5, 0.2583], ["H", 0.0, 0.8333, 0.2583], ["H", 1.0, 0.3333, 0.2583], ["O", 0.7154, 0.9181, 0.6718], ["O", 0.7303, 0.9076, 0.8432], ["O", 0.0923, 0.422, 0.6953], ["O", 0.356, 0.4737, 0.9135], ["Al", 0.2571, 0.7344, 0.9356], ["O", 0.9831, 0.4968, 0.6461], ["O", 0.8226, 0.6994, 0.8562], ["O", 0.6745, 0.9695, 0.7294], ["O", 0.8237, 0.6839, 0.6442], ["O", 0.9928, 0.8265, 0.9057], ["O", 0.6843, 0.9416, 0.9041], ["Dy", 0.475, 0.3616, 0.8206], ["Al", 0.3522, 0.9058, 0.8384], ["O", 0.4272, 0.8318, 0.92], ["Al", 0.0811, 0.3885, 0.7336], ["O", 0.1236, 0.916, 0.6876], ["Al", 0.5307, 0.1635, 0.9485], ["Dy", 0.4942, 0.3615, 0.7292], ["O", 0.5217, 0.2754, 0.7838], ["Al", 0.6553, 0.6893, 0.9478], ["O", 0.7365, 0.7594, 0.7143], ["Al", 0.4645, 0.3063, 0.6595], ["O", 0.2149, 0.5146, 0.806], ["O", 0.6398, 0.7392, 0.769], ["Al", 0.6006, 0.9581, 0.9368], ["O", 0.2101, 0.9192, 0.8533], ["O", 0.4923, 0.9542, 0.8623], ["O", 0.8298, 0.2772, 0.805], ["O", 0.8272, 0.4936, 0.8929], ["O", 0.288, 0.1573, 0.7383], ["O", 0.1129, 0.7354, 0.7926], ["O", 0.0147, 0.1587, 0.7866], ["O", 0.0299, 0.9944, 0.6401], ["O", 0.4804, 0.5796, 0.8178], ["O", 0.8023, 0.684, 0.9616], ["O", 0.1307, 0.6733, 0.9085], ["O", 0.0216, 0.0843, 0.6945], ["Al", 0.5161, 0.8508, 0.8865], ["Dy", 0.9232, 0.6218, 0.9323], ["Dy", 0.16, 0.989, 0.9337], ["O", 0.9773, 0.7872, 0.739], ["Dy", 0.7786, 0.4897, 0.6658], ["O", 0.8021, 0.2434, 0.8615], ["O", 0.7178, 0.0227, 0.7857], ["Al", 0.6155, 0.8837, 0.7625], ["O", 0.2505, 0.122, 0.8983], ["O", 0.8691, 0.7644, 0.7861], ["O", 0.9119, 0.3066, 0.7506], ["Al", 0.5038, 0.5705, 0.891], ["Dy", 0.7139, 0.7441, 0.8157], ["O", 0.3217, 0.286, 0.6867], ["O", 0.4975, 0.5439, 0.9632], ["O", 0.5446, 0.4668, 0.8696], ["O", 0.4209, 0.5017, 0.7273], ["Dy", 0.3863, 0.5628, 0.7691], ["Al", 0.1746, 0.1729, 0.767], ["Al", 0.7825, 0.7083, 0.7489], ["Al", 0.097, 0.7821, 0.713], ["Al", 0.3285, 0.4947, 0.949], ["Al", 0.1936, 0.064, 0.8624], ["Al", 0.6774, 0.0618, 0.6613], ["O", 0.9786, 0.5033, 0.9589], ["O", 0.6568, 0.6755, 0.911], ["O", 0.4331, 0.792, 0.7607], ["Al", 0.3121, 0.7318, 0.7298], ["O", 0.7877, 0.202, 0.6887], ["O", 0.3321, 0.1467, 0.6413], ["O", 0.8457, 0.1674, 0.96], ["Al", 0.6571, 0.1126, 0.7146], ["O", 0.1692, 0.3521, 0.6427], ["O", 0.1624, 0.0112, 0.7811], ["O", 0.3507, 0.6583, 0.6424], ["O", 0.6104, 0.1269, 0.9196], ["Al", 0.8428, 0.3768, 0.8362], ["Al", 0.0611, 0.5539, 0.6806], ["Al", 0.347, 0.5961, 0.8396], ["O", 0.9494, 0.606, 0.6971], ["O", 0.2788, 0.7209, 0.8379], ["Al", 0.7216, 0.5189, 0.8665], ["O", 0.3619, 0.1397, 0.959], ["Dy", 0.3788, 0.0397, 0.7667], ["O", 0.4436, 0.7363, 0.7015], ["O", 0.2984, 0.6321, 0.9601], ["O", 0.5408, 0.9821, 0.6354], ["O", 0.4735, 0.4615, 0.6432], ["Dy", 0.8922, 0.8647, 0.6785], ["O", 0.5964, 0.1822, 0.7407], ["O", 0.6484, 0.8402, 0.9598], ["O", 0.8224, 0.15, 0.6371], ["O", 0.5341, 0.0199, 0.688], ["O", 0.7073, 0.4188, 0.835], ["O", 0.035, 0.0689, 0.8642], ["Dy", 0.985, 0.2246, 0.6688], ["Dy", 0.818, 0.275, 0.9073], ["Dy", 0.6671, 0.0597, 0.8308], ["O", 0.0269, 0.0495, 0.9586], ["Dy", 0.1456, 0.2899, 0.821], ["O", 0.7053, 0.5215, 0.7502], ["Al", 0.1868, 0.1765, 0.7103], ["O", 0.2513, 0.8551, 0.7367], ["O", 0.0031, 0.2384, 0.9125], ["Al", 0.0078, 0.1965, 0.9482], ["Dy", 0.7322, 0.3578, 0.7681], ["O", 0.5231, 0.0105, 0.965], ["O", 0.2023, 0.7047, 0.6952], ["O", 0.4513, 0.0043, 0.8097], ["O", 0.2068, 0.8582, 0.6387], ["Al", 0.1795, 0.9902, 0.6534], ["Al", 0.6294, 0.8313, 0.7039], ["Dy", 0.8387, 0.8886, 0.8819], ["Dy", 0.3426, 0.5004, 0.6756], ["O", 0.234, 0.4376, 0.8577], ["Al", 0.8749, 0.1823, 0.7781], ["O", 0.1811, 0.8189, 0.9578], ["O", 0.6576, 0.3277, 0.9603], ["Dy", 0.1946, 0.2883, 0.8898], ["O", 0.298, 0.3251, 0.7881], ["O", 0.4673, 0.6856, 0.871], ["O", 0.5869, 0.376, 0.6888], ["O", 0.6208, 0.3173, 0.6388], ["O", 0.205, 0.558, 0.7449], ["O", 0.1365, 0.2636, 0.7372], ["Al", 0.1399, 0.6209, 0.812], ["O", 0.2854, 0.22, 0.843], ["Al", 0.0444, 0.8292, 0.7756], ["Dy", 0.3727, 0.842, 0.6651], ["Dy", 0.0464, 0.7105, 0.8692], ["O", 0.9994, 0.5354, 0.8374], ["O", 0.1769, 0.3382, 0.9615]]}, "definitions": "The barrier for holes is the channel's valence edge less the insulator's, and that for electrons is the insulator's conduction edge less the channel's. By our own rule, the glass's valence edge passes over one filled level for every 20 anions, which in oxides usually puts it 0.2 to 0.7 eV under the highest, and with nitrogen can put it further. Its conduction edge passes over up to as many empty levels that are spread over fewer than ten atoms.", "run_times": ["r²SCAN and HSE06 on the channel's crystal in our DFT code (4 atoms): 11 s on 16 vCPUs (Intel Xeon).", "melt, quench and vibrations of the glass with PET-MAD, 6 runs (110 atoms): 1,160 to 1,350 s each on 4 vCPUs (Intel Xeon).", "r²SCAN relaxation of the glass in our DFT code, 6 runs (110 atoms): 170 to 516 s each on 16 vCPUs (Intel Xeon).", "levels of the glass in our DFT code, once with HSE06 and twice with dielectric-dependent PBE0, 6 runs (110 atoms): 285 to 752 s each on 16 vCPUs (Intel Xeon).", "melt and quench of the insulator on the channel with PET-MAD, 10 runs (297 atoms): 552 to 1,743 s each on 16 vCPUs (AMD EPYC, Intel Xeon).", "r²SCAN relaxation of the stack in our DFT code, 10 runs (387 atoms): 544 to 1,242 s each on 16 vCPUs (Intel Xeon)."]}